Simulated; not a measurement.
{"formula": "Y12ScIn3", "space_group": "P4/mmm", "property": "electric field gradients and quadrupole couplings", "method": {"name": "r²SCAN", "program": "dft", "known_error": "In our tests on 74 crystals, none a known magnet or with a U, 83 quadrupole couplings lay typically 10% from the measured ones, but small ones can be far off, and in four salts with nearly degenerate d orbitals Fe's Mössbauer splittings were mostly 1.6 to 3 times too large."}, "notes": ["The gradients are for atoms at rest. Vzz is the tensor's principal value of largest size. A coupling is the size of eQVzz/h, for the isotope's tabulated quadrupole moment Q (Stone, IAEA, INDC(NDS)-0833, 2021). A site's number counts its element's sites in the structure's order.", "Spin–orbit coupling is left out, which can move the gradients at and beside In. In our tests it moved some heavy elements' by next to nothing, and Bi's in Bi₂Se₃ by over half.", "The gradients are those of the magnetic state, whose order, uneven filling of the orbitals or slight distortion can give a site a gradient or an asymmetry that the structure's symmetry forbids. Where it makes a site's atoms differ, the largest is given. An NQR line leaves out the hyperfine field of that order, which would split it."], "caution": "Some of these results are doubtful; see the notes after them.", "structure": {"cell": {"a": 4.882, "c": 19.891}, "sites": [["Y", "1a", 0, 0, 0], ["Y", "1b", 0, 0, 0.5], ["Y", "2g", 0, 0, 0.2554], ["Y", "4i", 0, 0.5, 0.1307], ["Y", "4i", 0, 0.5, 0.3775], ["Sc", "1c", 0.5, 0.5, 0], ["In", "1d", 0.5, 0.5, 0.5], ["In", "2h", 0.5, 0.5, 0.2551]], "relaxed_in": "r²SCAN", "starting_structure": "a calculated one from the Alexandria database"}, "values": {"sites": {"Y1": {"Vzz_1e21_V_per_m2": 2.64, "asymmetry": 0.0}, "Y2": {"Vzz_1e21_V_per_m2": 0.79, "asymmetry": 0.0}, "Y3": {"Vzz_1e21_V_per_m2": 1.26, "asymmetry": 0.0}, "Y4": {"Vzz_1e21_V_per_m2": 2.83, "asymmetry": 0.71}, "Y5": {"Vzz_1e21_V_per_m2": 0.78, "asymmetry": 0.43}, "Sc": {"Vzz_1e21_V_per_m2": -1.7, "asymmetry": 0.0, "isotope": "45Sc", "quadrupole_coupling_size_MHz": 9.03, "highest_NQR_line_MHz": 1.93}, "In1": {"Vzz_1e21_V_per_m2": 0.24, "asymmetry": 0.0, "Vzz_axis": "along c", "isotope": "115In", "quadrupole_coupling_size_MHz": 4.42, "highest_NQR_line_MHz": 0.736}, "In2": {"Vzz_1e21_V_per_m2": 1.52, "asymmetry": 0.0, "Vzz_axis": "along c", "isotope": "115In", "quadrupole_coupling_size_MHz": 28.4, "highest_NQR_line_MHz": 4.74}}}, "ground_state": {"method": "r²SCAN", "program": "dft", "energy_above_hull_meV_per_atom": 54, "magnetic_order": "ferromagnetic"}, "notes_on_the_results": {"notes": ["At In1, a coarser mesh of k-points changes the gradient by 9%.", "By Löwdin's projections, In1's p orbital along the axis of Vzz holds 0.91 electrons, and the two across it 0.92 each on average; In2's p orbital along the axis of Vzz holds 0.90 electrons, and the two across it 0.93 each on average. These counts move charge from anions to cations, so they compare only between sites with like neighbours, and to about 0.03 electron. In our tests an imbalance of under 0.2 electron followed the gradient poorly.", "At Y1, Y2, Y3, Y4, Y5 and Sc, a coarser mesh of k-points may change the gradient by up to a quarter, or by 0.04 × 10²¹ V/m² where it is small.", "The remaining notes are on the crystal's structure and ground state.", "DFT often gives a metal weak moments that the real one lacks, so this one's may not be real."]}, "run_times": {"this_property": ["r²SCAN single point with electric field gradients, 2 runs (16 atoms, spin-polarised): 64 s (196 k-points) and 1.9 min (392 k-points) on 16 vCPUs (AMD EPYC).", "r²SCAN single point (16 atoms, 512 k-points, spin-polarised): 2.2 min on 16 vCPUs (AMD EPYC).", "Together these used 82 vCPU-minutes."]}}